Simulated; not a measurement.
{"formula": "Cu2MnSnTe2Se2", "space_group": "C2", "property": "Bader charges", "method": {"name": "r²SCAN+rVV10, with Bader's analysis of the density", "program": "our DFT code", "known_error": "In our tests on over 100 crystals, our DFT code's and VASP's mean charges of an element differed by 0.01 e in the median, and by about 0.3 e at most, in perchlorates, where our DFT code's match a calculation with all the electrons."}, "notes": ["A Bader charge is not an oxidation state: in a salt it's usually smaller, and in an alloy it also counts how the atoms share the space.", "Our own script averages the atoms' charges, and gives any maximum of the density on a bond between two like atoms of a non-metal or metalloid to those atoms.", "The values leave out spin–orbit coupling.", "The remaining notes are on the crystal's structure and ground state.", "r²SCAN+rVV10 can choose the wrong magnetic order, or give one to a crystal that really has none."], "caution": "The crystal's structure or ground state is in some doubt; see the notes after the results.", "structure": {"cell": {"a": 13.155, "b": 5.941, "c": 5.935, "beta": 116.25}, "sites": [["Cu", "4c", 0.2499, 0, 0.2749], ["Mn", "2a", 0, 0.4722, 0], ["Sn", "2b", 0, 0.0193, 0.5], ["Te", "4c", 0.1394, 0.7454, 0.8947], ["Se", "4c", 0.136, 0.2555, 0.3815]], "relaxed_in": "r²SCAN+rVV10", "starting_structure": "a calculated one from the Open Quantum Materials Database"}, "values": {"mean_charges_e": {"Cu": 0.32, "Mn": 1.02, "Sn": 0.98, "Te": -0.53, "Se": -0.79}, "mean_basin_volumes_Å3": {"Cu": 16.1, "Mn": 16.3, "Sn": 24.0, "Te": 37.3, "Se": 30.4}}, "ground_state": {"method": "r²SCAN+rVV10", "program": "our DFT code", "energy_above_hull_meV_per_atom": 54, "magnetic_order": "antiferromagnetic"}, "notes_on_the_results": {"notes": ["The remaining notes are on the crystal's structure and ground state.", "The ground state's band edges weren't searched for again with spin–orbit coupling, so its gap with that may be too wide.", "Calculated moments can open a gap as narrow as this crystal's in one that is really a metal, as r²SCAN's do in TaSe₂, though a real gap may also be wider."]}, "run_times": {"this_property": ["Our DFT code, r²SCAN+rVV10 single point with Bader charges (16 atoms, 240 k-points, spin-polarised): 2.4 min on 16 vCPUs (AMD EPYC)."]}}